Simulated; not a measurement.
{"formula": "Au2Sn3", "space_group": "P6_3/mmc", "property": "relaxed structure and formation energy", "method": {"name": "r²SCAN", "program": "dft", "known_error": "On alloys and other crystals with few anions or none in our tests, it missed measured formation enthalpies by 0.05 eV per atom and volumes by 1.5% on average. Its competing phases and elements may have used any of our builds. Put on one zero, their energies agreed within 0.13 meV per atom in nine of ten, but about one magnetic run in fifty ended in another state."}, "notes": ["A learned potential took the relaxation's first steps, and DFT finished it. No distortion of lower symmetry was looked for, except any that an order of spins or orbitals brings, so the crystal may be unstable against one.", "The values with spin–orbit coupling rest on a further run, with no atom moved. All the others leave it out.", "The hull is built from a list of measured and predicted phases of these elements, in the same method. Most of those were relaxed by a learned potential and then loosely by DFT, which in a few left the potential's cell as it was.", "In our tests the cohesive energies of 22 transition metals missed by 0.4 eV per atom on average, and a compound carries its elements' errors in proportion.", "The states at the Fermi level are averaged over about 0.1 eV.", "A label such as Sn1 counts that element's sites, in the structure's order.", "The formation energy is relative to fcc Au and grey Sn.", "r²SCAN puts grey tin, the reference for Sn, about 0.1 eV per atom too far below white tin, the metal (against the real difference in Mehl et al., arXiv:2010.07168). So a metal's formation energy can be about 0.1 eV too high for each Sn atom, as our fit to measured intermetallics also finds, with a wide scatter. That changes its energy above the hull only where elemental Sn is a competing phase."], "values": {"formation_energy_eV_per_atom": -0.083, "energy_above_hull_meV_per_atom": 32, "cohesive_energy_eV_per_atom": 3.41, "band_gap_eV": 0.0, "states_at_fermi_level_per_eV_per_atom": 0.39, "unenhanced_sommerfeld_coefficient_mJ_per_K2_per_mol_of_atoms": 0.93, "density_g_per_cm3": 10.24, "volume_Å3_per_atom": 24.33, "magnetic_order": "none", "formation_energy_with_spin_orbit_eV_per_atom": -0.091, "band_gap_with_spin_orbit_eV": 0.0, "states_at_fermi_level_with_spin_orbit_per_eV_per_atom": 0.41, "dimensions_of_bonding": 3, "is_polar": false, "nearest_neighbours_Å": {"Au–Sn": 2.81}, "neighbours": {"Au": "7 Sn (3 at 2.81, 1 at 2.86 and 3 at 3.02 Å) and 1 Au at 2.87 Å", "Sn1": "6 Au at 3.02 Å and 6 Sn at 3.54 Å", "Sn2": "4 Au (3 at 2.81 and 1 at 2.86 Å) and 6 Sn (3 at 3.30 and 3 at 3.54 Å)"}, "lowest_mixture_of_other_formulas": [{"formula": "AuSn2", "space_group": "Pbca", "share_of_atoms": 0.6, "formation_energy_eV_per_atom": -0.087, "structure_is_from": "the Materials Project"}, {"formula": "AuSn", "space_group": "P6_3/mmc", "share_of_atoms": 0.4, "formation_energy_eV_per_atom": -0.13, "structure_is_from": "the Materials Project"}], "energy_above_that_mixture_meV_per_atom": 21}, "structure": {"cell": {"a": 4.599, "c": 13.281}, "sites": [["Au", "4f", "1/3", "2/3", 0.142], ["Sn", "2b", 0, 0, 0.25], ["Sn", "4f", "1/3", "2/3", 0.5735]], "relaxed_in": "r²SCAN", "before_relaxation": {"source": "a calculated one, made by putting other elements into a structure from the Materials Project or the Crystallography Open Database and relaxing it with the learned potential PET-OMat", "space_group": "P6_3/mmc", "cell": {"a": 4.688, "c": 13.179}, "sites": [["Au", "4f", "1/3", "2/3", 0.1418], ["Sn", "2b", 0, 0, 0.25], ["Sn", "4f", "1/3", "2/3", 0.5755]]}}, "notes_on_the_results": {"notes": ["The crystal lies 32 meV per atom above another structure of this formula, one from our own calculations in space group Pnma. That structure has a formation energy of −0.115 eV per atom and 24.4 Å³ per atom, and is listed with 20 atoms in its primitive cell. On its own mesh of k-points, that structure's gap is zero in r²SCAN.", "The relaxed crystal is itself among the listed phases, one from Alexandria.", "No lower state came from starting with parallel spins."]}, "run_times": {"relaxation_and_ground_state": ["The learned potential PET-MAD, first guess at the structure, which DFT may not use (10 atoms): 14 s on 4 vCPUs (AMD EPYC).", "r²SCAN single point, 5 runs (10 atoms): from 8 s (192 k-points, light settings) to 13 s (484 k-points) on 4 vCPUs, summing to 53 s.", "r²SCAN relaxation, 2 runs (10 atoms): 24 s (484 k-points, 4 steps) and 34 s (192 k-points, 5 steps) on 4 vCPUs (Intel Xeon).", "r²SCAN single point with band energies (10 atoms, 243 k-points, bands at 90 k-points): 10 s on 16 vCPUs (AMD EPYC).", "r²SCAN single point with density of states (10 atoms, 147 k-points, 1,176-point k-mesh for the density of states): 36 s on 4 vCPUs (Intel Xeon).", "r²SCAN+SOC single point with density of states (10 atoms, 147 k-points, 1,176-point k-mesh for the density of states): 19 s on 16 vCPUs (Intel Xeon).", "Together these used 18 vCPU-minutes."]}}